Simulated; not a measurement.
{"formula": "Y4Bi2SbAs", "space_group": "P2/m", "property": "band gap", "method": {"name": "HSE06, without phonons or spin–orbit coupling, but for the values that name the coupling", "program": "dft", "known_error": "In our tests HSE06 closed several narrow gaps, of up to 0.3 eV, and an optical one of 0.75 eV. A zero can also be false where the real crystal has a lower symmetry."}, "values": {"band_gap_eV": 0.0, "band_gap_with_spin_orbit_eV": 0.0}, "structure": {"cell": {"a": 7.518, "b": 4.332, "c": 7.542, "beta": 109.32}, "sites": [["Y", "2m", 0.2546, 0, 0.7389], ["Y", "2n", 0.2631, 0.5, 0.2662], ["Bi", "1a", 0, 0, 0], ["Bi", "1e", 0.5, 0.5, 0], ["Sb", "1f", 0, 0.5, 0.5], ["As", "1g", 0.5, 0, 0.5]], "relaxed_in": "r²SCAN+rVV10", "starting_structure": "a calculated one from the Alexandria database"}, "ground_state": {"method": "r²SCAN+rVV10", "program": "dft", "energy_above_hull_meV_per_atom": 28, "band_gap_eV": 0.0, "band_gap_with_spin_orbit_eV": 0.0, "magnetic_order": "none"}, "notes_on_the_results": {"notes": ["When HSE06 is made self-consistent with spin–orbit coupling, there is still no gap."]}, "run_times": {"this_property": ["HSE06 single point with band energies (8 atoms, 72 k-points, bands at 3 k-points): 23 s on 16 vCPUs (AMD EPYC).", "r²SCAN+SOC single point with band energies (8 atoms, 120 k-points, with a search for the band edges over many further k-points): 18 s on 16 vCPUs (AMD EPYC).", "HSE06+SOC single point with band energies (8 atoms, 72 k-points, bands at 1 k-point): 2.0 min on 32 vCPUs (AMD EPYC).", "r²SCAN single point (8 atoms, 48 k-points): 9 s on 4 vCPUs (AMD EPYC).", "r²SCAN single point (8 atoms, 384 k-points): 11 s on 16 vCPUs (AMD EPYC).", "r²SCAN single point with band energies (8 atoms, 224 k-points, bands at 297 k-points): 15 s on 16 vCPUs (AMD EPYC).", "Together these used 83 vCPU-minutes."]}}